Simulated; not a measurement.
{"step": "AlH(Cp)* → AlH* + (Cp)*", "abbreviations": {"Cp": "cyclopentadienyl, C5H5"}, "face": "CoAl(110)", "about": "Part of a network of reactions for the thermal atomic layer deposition of CoAl on itself. The slab was cut from the crystal at rev-vdW-DF2's lattice (a = 2.839 Å), and is 6.2 Å thick, with its lowest 50% of atoms held and Al and Co outermost. It's the face that NiAl and RhAl have lowest in rev-vdW-DF2, and its surface energy is 5% above that of CoAl's own lowest, (210), at the middle of the film's range of chemical potentials. In rev-vdW-DF2's tests of this slab with Cl, CO and an adatom, a finer k-mesh than the energies' moved an energy of adsorption by up to 0.02 eV (0.8%), a wider cell (where the site was the same) by 0.006 eV (0.3%), and more held layers by 0.04 eV (1.9%), where the percentages are of those energies' mean size. The clean slab has no moment in rev-vdW-DF2, but r²SCAN+rVV10 has a magnetic state that is 41 meV an atom lower, which isn't used.", "method": "Plane-wave PAW DFT in our DFT code. rev-vdW-DF2 made the structures and vibrations, from starts that learned potentials proposed, and r²SCAN+rVV10, optB88-vdW and RPBE are single points on those structures. optB88-vdW is close kin to rev-vdW-DF2, so their agreement shows little, and RPBE has no dispersion, so it binds large fragments too weakly. A star marks what is adsorbed. Each fragment is alone in its cell on a clean face, where a film that grows is crowded and rough. Energies are electronic, with no zero-point energy unless they say so. The slab is Al32Co32, with its lowest 32 atoms held, in a cell of 0.91 nm² by 22.5 Å, with a dipole correction. Its k-mesh is 2×2 shifted for structures and 3×3 shifted for energies, which are extrapolated from a Gaussian smearing of 0.2 eV. Each energy had a search for lower electronic states. rev-vdW-DF2's also tested for a magnet, and the other methods have spin only where it found one. Wavenumbers are with the slab held still, so by the reduced mass the stretch of a bond to one of its atoms is too low, by up to about half where that atom is much the lighter. Reactants and products are each at their lowest found, and apart, from runs that aren't among those timed here. Atoms count as bonded within 1.22 times the sum of their covalent radii plus 0.1 Å, and hollows of different stacking aren't told apart.", "search": "The learned potential PET-MAD began 32 scans, and refined the lowest, which it also tried at 24 other places. Another learned potential climbed from 32 copies of the lowest tops. DFT tried 3 of the lowest paths, and a lower one may exist. Moves between sites and conformers are taken to be faster than the step. One calculator jumped between all these structures, which is the likely cause of any warning on its trajectory's energy.", "known_errors": ["Against 15 barriers of small molecules on Ru, Rh, Ir and NiAl, derived from measurements (three are those of functionals that match molecular beams, one of them RPBE), the mean absolute error was 0.41 eV (46% of the mean size) in rev-vdW-DF2, 0.50 (55%) in r²SCAN+rVV10, 0.35 (39%) in optB88-vdW and 0.16 (18%) in RPBE. On average rev-vdW-DF2 put the 7 from the gas 0.56 eV (77%) too low, the 5 splittings on the surface 0.29 eV (31%) too low and the 3 recombinations 0.28 eV (22%) too high. In rev-vdW-DF2, 29 differences between them of over 0.2 eV (0.87 on average) were 58% off, and 86% had the right sign. So rev-vdW-DF2 missed our pass mark (0.2 eV and 25%, with differences under 50% off and 85% right in sign). RPBE met it. Trends between faces are barely tested. No measured case had a halogen, a precursor or a large ligand, or was on Mo or a silicide.", "In all 26 whole reactions that were checked against tabulated enthalpies (of metal halides, carbonyls and RuO₄), all four methods put the way from the gaseous precursor to the film too far uphill, by a mean 1.6 to 1.9 eV a molecule (47% to 57% of the mean size). Their spread doesn't show this error, and how it's shared among the steps is unknown.", "A random 162 steps were searched again on PET-MAD alone, about three times as hard and from another seed. In rev-vdW-DF2 its top was over 0.1 eV lower (about 14% of a typical barrier) in 24, and that much higher in 11. Only 10 of the lower ones were converged saddles that lead to the products, and those were at most 0.5 eV lower.", "As a test of the program alone, VASP made r²SCAN+rVV10 single points on the same structures for 1099 steps of smaller fragments without spin. Its barriers differed from our DFT code's by a mean 0.004 eV (0.6% of their mean size), and by at most 0.03."], "outcome": "The top is a saddle that was converged on DFT's forces, with a negative curvature along its mode. DFT relaxations from its two sides gave the structures before and after it. Those could stop at 0.05 eV/Å, so either may be a shelf and no true minimum.", "top_above_the_reactants_eV": {"rev-vdW-DF2": 0.72, "r²SCAN+rVV10": 0.89, "optB88-vdW": 0.63, "RPBE": 0.63, "range": "0.26 eV, 36% of their mean size (0.26 eV without RPBE)"}, "reaction_energy_eV": {"rev-vdW-DF2": 0.23, "r²SCAN+rVV10": 0.37, "optB88-vdW": 0.14, "RPBE": 0.07, "range": "0.30 eV, 148% of their mean size (0.23 eV without RPBE)", "signs": "agree"}, "rates": {"about": "By transition-state theory, at kT/h over the highest in free energy of the top and the two sides, with no tunnelling, diffusion or count of equivalent paths. Where two fragments meet, a constant is per site, and is to be multiplied by both coverages. The adsorbate's atoms vibrate harmonically on a rigid slab, with imaginary modes and those under 50 cm⁻¹ raised to that, which understates the entropy of what is loosely bound.", "°C": [200, 300, 400], "forward": {"rev-vdW-DF2_zero_point_change_to_the_top_eV": -0.02, "rev-vdW-DF2_prefactor_over_the_top_at_300_°C_per_s": "1.6e+13", "log10_rate_constant_per_s": {"rev-vdW-DF2": [5.6, 7.0, 8.0], "r²SCAN+rVV10": [3.8, 5.5, 6.7], "optB88-vdW": [6.6, 7.8, 8.7], "RPBE": [6.6, 7.8, 8.6], "range": [2.8, 2.3, 2.0], "range_without_RPBE": [2.8, 2.3, 2.0]}}, "backward": {"rev-vdW-DF2_zero_point_change_to_the_top_eV": -0.01, "rev-vdW-DF2_prefactor_over_the_top_at_300_°C_per_s": "3.3e+12", "log10_rate_constant_per_s": {"rev-vdW-DF2": [7.4, 8.3, 8.9], "r²SCAN+rVV10": [7.0, 8.0, 8.7], "optB88-vdW": [7.4, 8.3, 8.9], "RPBE": [6.6, 7.6, 8.3], "range": [0.8, 0.7, 0.6], "range_without_RPBE": [0.4, 0.3, 0.2]}}}, "in_rev-vdW-DF2": {"apart": {"AlH(Cp)*": "Al to 2 Al and 2 Co; C to 1 Co (×2); C to 1 Al and 1 Co (×2); H to 1 Co", "AlH*": "Al to 2 Al and 2 Co", "(Cp)*": "C to 1 Al; C to 1 Co (×2); C to 1 Al and 1 Co (×2)"}, "along_the_path": {"before": {"eV_against_the_top_on_the_structures_mesh": -0.65, "parting_Al1–C2_Å": 2.22, "bonded": "Al to 2 Al and 2 Co; C to 1 Al; C to 1 Co (×2); C to 1 Al and 1 Co (×2)"}, "top": {"eV_against_the_top_on_the_structures_mesh": 0.0, "parting_Al1–C2_Å": 2.93, "bonded": "Al to 3 Al and 1 Co; C to 1 Al; C to 1 Co (×2); C to 1 Al and 1 Co (×2)"}, "after": {"eV_against_the_top_on_the_structures_mesh": -0.44, "parting_Al1–C2_Å": 3.81, "bonded": "Al to 2 Al and 2 Co; C to 1 Al; C to 1 Co (×2); C to 1 Al and 1 Co (×2)"}}, "at_the_top": {"bonds_to_the_slab_Å": {"Al1–Co(s)": [2.15], "Al1–Al(s)": [3.03, 3.06, 3.1], "C2–Al(s)": [2.1], "C4–Co(s)": [2.09], "C6–Co(s)": [2.11], "C6–Al(s)": [2.44], "C8–Co(s)": [2.1], "C8–Al(s)": [2.46], "C10–Co(s)": [2.1]}, "own_bonds_Å": {"C2–C4": 1.49, "C4–C6": 1.45, "C6–C8": 1.5, "C2–C10": 1.49, "C8–C10": 1.44, "Al1–H12": 1.59}, "bader_charge_e": -0.26, "bader_charges_e": {"Al1": 1.64, "C2": -0.51, "C4": -0.17, "C6": -0.27, "C8": -0.25, "C10": -0.16}, "work_function_eV": {"clean": 5.0, "with_it": 4.25}, "d_band_centre_of_the_bonded_atoms_when_clean_eV": -0.72, "largest_move_of_a_slab_atom_Å": 0.16, "wavenumbers_cm-1": "106i 82 132 152 164 276 325 357 362 399 462 538 558 726 730 762 804 812 885 897 917 938 948 1026 1029 1205 1211 1243 1305 1321 1847 2982 3030 3038 3048 3062", "structure_Å": "Al1 0.00 0.00 1.86; C2 -1.09 2.71 2.11; H3 -0.53 2.34 2.98; C4 -2.51 2.28 1.94; H5 -2.88 1.37 2.43; C6 -3.36 3.44 1.82; H7 -4.34 3.48 2.29; C8 -2.47 4.65 1.82; H9 -2.80 5.57 2.30; C10 -1.11 4.19 1.93; H11 -0.34 4.80 2.41; H12 0.01 -0.05 3.46; Al(s) -0.59 2.38 0.09; Al(s) -2.35 0.14 -0.08; Al(s) 0.99 -2.18 -0.10; Co(s) 0.14 0.08 -0.28; Co(s) -3.16 2.47 -0.04; Al(s) -4.02 4.81 -0.09; Co(s) -1.52 4.77 -0.04"}}, "notes_on_the_results": {"doubts": ["AlH(Cp)* has a ring that lies on the slab, and holds its Al by only one carbon, so it's well on the way to splitting."]}, "run_times": ["a search for a fragment's poses with the learned potential PET-MAD (76 atoms): 633 s on 16 vCPUs (AMD EPYC).", "a search for a step's saddles with the learned potential PET-MAD (76 atoms): 513 s on 16 vCPUs (Intel Xeon).", "rev-vdW-DF2 search for a saddle and its ends in our DFT code, with the learned potential PET-MAD choosing the steps, 2 runs (76 atoms): 278 to 489 s each on 16 vCPUs (AMD EPYC, Intel Xeon).", "rev-vdW-DF2 relaxation of a slab in our DFT code (64 atoms): 17 s on 16 vCPUs (AMD EPYC).", "rev-vdW-DF2 single point on a slab in our DFT code, with a search for lower electronic states, 3 runs (64 to 76 atoms): 11 to 383 s each on 16 vCPUs (AMD EPYC).", "r²SCAN+rVV10 single point on a slab in our DFT code, with a search for lower electronic states, 2 runs (64 to 76 atoms): 62 to 143 s each on 16 vCPUs (AMD EPYC).", "optB88-vdW single point on a slab in our DFT code, with a search for lower electronic states, 2 runs (64 to 76 atoms): 23 to 42 s each on 16 vCPUs (AMD EPYC).", "RPBE single point on a slab in our DFT code, with a search for lower electronic states, 2 runs (64 to 76 atoms): 15 to 37 s each on 16 vCPUs (AMD EPYC).", "searches for saddles and their ends with a learned potential, and not DFT (76 atoms): 30 s on one shared H100.", "rev-vdW-DF2 force constants of an adsorbate by finite differences in our DFT code, 2 runs (76 atoms): 438 to 833 s each on 16 vCPUs (AMD EPYC, Intel Xeon)."]}